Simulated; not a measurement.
{"formula": "LaFeTh2N5", "space_group": "I4/mcm", "property": "electric field gradients and quadrupole couplings", "method": {"name": "r²SCAN", "program": "dft", "known_error": "In our tests on 74 crystals, none a known magnet or with a U, 83 quadrupole couplings lay typically 10% from the measured ones, but small ones can be far off, and in four salts with nearly degenerate d orbitals Fe's Mössbauer splittings were mostly 1.6 to 3 times too large."}, "notes": ["The gradients are for atoms at rest. Vzz is the tensor's principal value of largest size. A coupling is the size of eQVzz/h, for the isotope's tabulated quadrupole moment Q (Stone, IAEA, INDC(NDS)-0833, 2021). A site's number counts its element's sites in the structure's order.", "Spin–orbit coupling is left out, which can move the gradients at and beside Th. In our tests it moved some heavy elements' by next to nothing, and Bi's in Bi₂Se₃ by over half.", "We haven't compared a gradient at Th with measurement, so the known error doesn't cover it.", "The remaining notes are on the crystal's structure and ground state.", "r²SCAN can give a metal moments that are too large, or that the real one lacks, and can choose the wrong order."], "caution": "Some of these results are doubtful; see the notes after them.", "structure": {"cell": {"a": 6.818, "c": 11.271}, "sites": [["La", "4a", 0, 0, 0.25], ["Fe", "4b", 0, 0.5, 0.25], ["Th", "8h", 0.1755, 0.6755, 0], ["N", "4c", 0, 0, 0], ["N", "16l", 0.1431, 0.6431, 0.3585]], "relaxed_in": "r²SCAN", "starting_structure": "a calculated one from the Alexandria database"}, "values": {"sites": {"La": {"Vzz_1e21_V_per_m2": -6.49, "asymmetry": 0.2, "isotope": "139La", "quadrupole_coupling_size_MHz": 32.3, "highest_NQR_line_MHz": 6.9}, "Fe": {"Vzz_1e21_V_per_m2": 6.11, "asymmetry": 0.28}, "Th": {"Vzz_1e21_V_per_m2": -30.9, "asymmetry": 0.34, "isotope": "229Th", "quadrupole_coupling_size_MHz": 2323, "highest_NQR_line_MHz": 682}, "N1": {"Vzz_1e21_V_per_m2": 2.09, "asymmetry": 0.28, "Vzz_axis": "along c", "isotope": "14N", "quadrupole_coupling_size_MHz": 1.03, "highest_NQR_line_MHz": 0.849}, "N2": {"Vzz_1e21_V_per_m2": 1.45, "asymmetry": 0.92, "isotope": "14N", "quadrupole_coupling_size_MHz": 0.719, "highest_NQR_line_MHz": 0.705}}}, "ground_state": {"method": "r²SCAN", "program": "dft", "energy_above_hull_meV_per_atom": 76, "magnetic_order": "antiferromagnetic"}, "notes_on_the_results": {"notes": ["By Löwdin's projections, N1's p orbital along the axis of Vzz holds 1.35 electrons, and the two across it 1.38 each on average; N2's p orbital along the axis of Vzz holds 1.37 electrons, and the two across it 1.40 each on average. These counts move charge from anions to cations, so they compare only between sites with like neighbours, and to about 0.03 electron. In our tests an imbalance of under 0.2 electron followed the gradient poorly.", "At La, Fe and Th, a coarser mesh of k-points may change the gradient by up to a quarter, or by 0.04 × 10²¹ V/m² where it is small.", "The gradients are those of the magnetic state, whose order, uneven filling of the orbitals or slight distortion can give a site a gradient or an asymmetry that the structure's symmetry forbids. Where it makes a site's atoms differ, the largest is given. Vzz runs from +0.96 to +1.45 at N2 and from −30.9 to −28.9 at Th. An NQR line leaves out the hyperfine field of that order, which would split it.", "Where the asymmetry is near 1, Vzz's sign and axis say little.", "The remaining notes are on the crystal's structure and ground state.", "In its magnetic order, a distortion strains the crystal by up to 0.7% and shifts atoms by up to 0.01 Å, which is averaged out in the structure that is given."]}, "run_times": {"this_property": ["r²SCAN single point with electric field gradients, 2 runs (36 atoms, spin-polarised): 66 s (108 k-points) and 88 s (192 k-points) on 16 vCPUs (Intel Xeon).", "r²SCAN single point (36 atoms, 216 k-points, spin-polarised): 2.1 min on 16 vCPUs (Intel Xeon).", "Together these used 74 vCPU-minutes."]}}